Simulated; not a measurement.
{"formula": "Mg3Ga4Al7", "space_group": "C2/m", "property": "plasma frequency and Fermi velocity", "method": {"name": "r²SCAN", "program": "The DFT code and BoltzTraP2 26.3.1", "known_error": "In our tests on 28 metals, its plasma frequencies missed the measured ones by 13% in the median and were mostly too high, most of all in the magnets Fe and FeSn, at 1.7 and 2.6 times the measured."}, "notes": ["BoltzTraP2 interpolated the bands from 4979 irreducible k-points. The sums over the Fermi surface are at 300 K, without spin–orbit coupling. The plasma frequency is Drude's, unscreened. All electrons are taken to have one mean free path λ, which isn't calculated. Correlations that make electrons heavier are left out."], "structure": {"cell": {"a": 15.709, "b": 4.016, "c": 9.47, "beta": 121.56}, "sites": [["Mg", "2a", 0, 0, 0], ["Mg", "4i", 0.3244, 0, 0.3177], ["Ga", "4i", 0.1037, 0, 0.8254], ["Ga", "4i", 0.3335, 0, 0.7445], ["Al", "2c", 0, 0, 0.5], ["Al", "4i", 0.1703, 0, 0.4403], ["Al", "4i", 0.3031, 0, 0.9783], ["Al", "4i", 0.4761, 0, 0.6863]], "relaxed_in": "r²SCAN", "starting_structure": "a calculated one from the Alexandria database"}, "values": {"plasma_frequency_eV": 5.16, "rms_fermi_velocity_1e5_m_per_s": 7.86, "resistivity_times_mean_free_path_1e-16_ohm_m2": 15.6, "lowest_plasma_frequency_eV": 3.92, "highest_plasma_frequency_eV": 6.48, "resistivity_times_mean_free_path_along_best_axis_1e-16_ohm_m2": 10.7, "resistivity_times_mean_free_path_along_worst_axis_1e-16_ohm_m2": 23.6}, "ground_state": {"method": "r²SCAN", "program": "dft", "energy_above_hull_meV_per_atom": 68, "magnetic_order": "none"}, "notes_on_the_results": {"notes": ["The plasma frequency is 6.48 eV along b, 4.73 at 8° from the normal to the bc plane and 3.92 at 8° from c, with a root mean square of 5.16. On their own k-mesh, these sums have 0.30 states per eV and atom at the Fermi level.", "The resistivity times λ is 10.7 × 10⁻¹⁶ Ω m² along b, 17.7 at 10° from the normal to the bc plane and 23.6 at 10° from c, with a harmonic mean of 15.6."]}, "run_times": {"this_property": ["r²SCAN single point with band energies, 11 runs (14 atoms, 200 k-points): from 10 s (bands at 85 k-points) to 44 s (bands at 1,829 k-points) on 16 vCPUs (AMD EPYC), summing to 4.5 min.", "BoltzTraP2, band interpolation and Boltzmann transport, 4 runs (14 atoms): from 7 s (9 bands, 85 irreducible k-points) to 22 s (10 bands, 1,829 irreducible k-points) on 4 vCPUs, summing to 48 s.", "BoltzTraP2, band interpolation and Boltzmann transport (14 atoms, 10 bands, 4,979 irreducible k-points): 57 s on 32 vCPUs (AMD EPYC).", "Together these used 1.8 vCPU-hours."]}}